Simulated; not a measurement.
{"material": "WSi₂ on Ga₂AsSb(001)", "family": "semiconductors under one contact", "design": {"semiconductor": "Ga2AsSb", "face": "(001)", "contact": "WSi2"}, "name": "WSi₂ on Ga₂AsSb(001)", "semiconductor": "Ga2AsSb", "semiconductor_face": "(001)", "contact": "WSi2", "contact_structure": "MoSi₂ type", "contact_space_group": "I4/mmm", "spin": "none, so any magnetic order is left out", "terminating_element": null, "segregated_element": null, "method": "Periodic cells of alternating semiconductor and contact, each with two interfaces and its own orientation of the contact, which takes the strain. The learned potential PET-MAD chose each cell's endings and arrangement. Our DFT code then relaxed all but the semiconductor's middle in r²SCAN (PAW, 480 eV). A barrier joins r²SCAN's Fermi level to the bulk's HSE06 band edges through the electrostatic potential in that middle, with spin–orbit coupling in the valence edge. It and the interface energy are means of the cell's two interfaces. The interface energy is against the bulk semiconductor and the strained contact, whose strain energy is the learned potential's, at the chemical potentials given, which are in the middle of any range that is left free, and against the pure element for any added atoms. That with no reservoir has each cell at the potentials that favour it least, of those that the two crystals allow with the difference between the two mixed elements held as given. A relaxation has settled once its forces are under 0.12 eV/Å and the next step promises under 0.03 eV, or once they are under 0.35 eV/Å and two steps have gained under 0.03 eV.", "check_against_measurements": {"summary": "The calculated electron barriers were compared with 84 published values, for cleanly laid metals and a few silicides on 16 semiconductors, and their difference between two semiconductors under one contact was 0.42 eV off (root mean square), or 0.38 eV without two partly finished cases. Diamond, SiC, GaN and ZnO were then set aside, as their barriers had been 0.6 to 1.2 eV off in separate checks of changing the contact, and on the other eleven it was 0.30 eV off, against 0.58 eV for predicting none, with barriers that were 0.16 eV too low on average, and nearly 0.4 eV on ZnS, ZnTe and CdTe. The difference between two contacts on one III–V crystal was worse than predicting none, and so was that between two nitrides or other such compounds on Si or Ge. On Ge, counting a later comparison, six of the seven contacts that were calculated under 0.35 eV measure 0.49 to 0.60. The ordered alloys, InAs, GaSb, AlSb, AlP, BP, BAs, BeTe, CdSe, the polar faces of CdS, compound contacts on any of these but Si and Ge, hole barriers, interface energies and the effect of changing the face are unchecked.", "properties": {"electron barrier": {"bar": "missed, with an error in a change of 0.42 eV, against a bar of 0.40 and 1.50 for predicting no change, once two partly finished cases are counted", "least_change_taken_as_resolved": "0.45 eV"}}, "failed": {"a barrier's change between two contacts on one III–V crystal": "an error in a change of 0.22 eV, against a bar of 0.40 and 0.17 for predicting no change", "a barrier's change between two nitrides or other such compounds on Si or Ge": "an error in a change of 0.36 eV, against a bar of 0.40 and 0.26 for predicting no change"}}, "notes": ["arsenic's chemical potential is against its layers as r²SCAN relaxed them, which lie much further apart than in grey arsenic", "every interface is clean and at 0 K; the search lets the outer 3 to 4 Å of each crystal mix, which for a reactive metal can take up most or all of the contact, as that may be only 11 Å thick", "the search is short and can miss the lowest arrangement, and the barriers have no image lowering or band bending", "the k-mesh is shifted to leave out the zone's centre, so states at a band's very edge aren't sampled; a negative barrier means that the Fermi level lies in the band, and its size is rough", "VASP supplied the band edges' small steps from the k-mesh to the true extrema, and the spin–orbit shift", "the two mixed elements' chemical potentials differ as the energies of formation of GaAs and GaSb do, or as nearly as the contact allows", "Ga₂AsSb is an ordered crystal, which stands for the alloy with equal parts", "a parent compound's calculated gap is 0.2 to 0.4 eV too narrow, so this crystal's is probably narrower than the real alloy's"], "caution": "Some of these results are doubtful; see the notes after them.", "electron_barrier_eV": 0.11, "hole_barrier_eV": 0.3, "hse06_band_gap_eV": 0.41, "interface_energy_J_per_m2": 1.74, "interface_energy_with_no_reservoir_J_per_m2": 1.82, "values_are": "means over the cells", "cells_without_a_result": 0, "barrier_standard_error_eV": 0.19, "barrier_standard_error_is": "from these cells' scatter", "chemical_potentials_against_the_elements_eV": {"Ga": -0.2, "As": -0.63, "Sb": -0.2, "W": -0.47, "Si": -0.23}, "cells": [{"contact_face": "(101)", "contact_strains_percent": [4.0, -1.0], "area_angstrom2": 69.7, "formula": "As19Ga37Sb16Si50W25", "electron_barrier_eV": 0.3, "hole_barrier_eV": 0.11, "interface_energy_J_per_m2": 1.57, "rough_electron_barriers_at_the_semiconductors_upper_and_lower_faces_from_the_field_in_its_middle_eV": [0.25, 0.35], "k_mesh": [4, 4, 1], "largest_force_eV_per_angstrom": 0.09, "relaxation_settled": true, "thickest_mixed_layer_angstrom": 0.0, "contact_atoms": 75, "contact_atoms_over_3.6_angstrom_from_the_semiconductors": 55, "structure_from_the_learned_potential": {"lattice_angstrom": [[-8.351, 0.0, 0.0], [-4.176, -8.351, 0.0], [-0.669, -0.432, 41.524]], "species": ["Si", "Si", "Si", "Si", "Si", "Si", "Si", "Si", "Si", "Si", "W", "W", "W", "W", "W", "Si", "Si", "Si", "Si", "Si", "As", "As", "As", "Ga", "Ga", "Ga", "Ga", "Sb", "Sb", "Sb", "Sb", "Ga", "Ga", "Ga", "Ga", "As", "As", "As", "As", "Ga", "Ga", "Ga", "Ga", "Sb", "Sb", "Sb", "Sb", "Ga", "Ga", "Ga", "Ga", "As", "As", "As", "As", "Ga", "Ga", "Ga", "Ga", "Sb", "Sb", "Sb", "Sb", "Ga", "Ga", "Ga", "Ga", "As", "As", "As", "As", "Ga", "Ga", "Ga", "Ga", "Sb", "Sb", "Sb", "Sb", "Ga", "Ga", "Ga", "Ga", "As", "As", "As", "As", "Ga", "Ga", "Ga", "Ga", "Ga", "Si", "Si", "Si", "Si", "Si", "W", "W", "W", "W", "W", "Si", "Si", "Si", "Si", "Si", "Si", "Si", "Si", "Si", "Si", "W", "W", "W", "W", "W", "Si", "Si", "Si", "Si", "Si", "Si", "Si", "Si", "Si", "Si", "W", "W", "W", "W", "W", "Si", "Si", "Si", "Si", "Si", "Si", "Si", "Si", "Si", "Si", "W", "W", "W", "W", "W"], "cartesian_positions_angstrom": [[-4.858, -2.507, -17.136], [-4.858, -5.83, -17.137], [-0.688, -0.849, -17.127], [-9.039, -7.486, -17.127], [-9.04, -4.168, -17.093], [-11.422, -7.521, -16.161], [-3.071, -0.812, -16.162], [-3.059, -4.168, -16.12], [-7.237, -2.514, -16.081], [-7.237, -5.819, -16.081], [-5.456, -7.512, -15.275], [-5.456, -0.823, -15.274], [-5.44, -4.168, -15.208], [-1.307, -2.494, -15.196], [-9.658, -5.842, -15.196], [-3.755, -5.863, -14.371], [-3.756, -2.476, -14.374], [-8.011, -0.796, -14.329], [-8.007, -7.544, -14.33], [-8.073, -4.17, -14.232], [-6.296, -0.459, -12.843], [-6.291, -7.883, -12.844], [-6.295, -4.168, -12.773], [-10.25, -6.368, -12.484], [-1.888, -1.977, -12.485], [-6.234, -2.262, -11.282], [-6.232, -6.076, -11.284], [-3.861, -2.148, -10.3], [-3.862, -6.195, -10.298], [-8.575, -6.224, -10.227], [-8.575, -2.117, -10.222], [-4.171, -0.038, -8.73], [-4.169, -8.305, -8.726], [-4.072, -4.171, -8.645], [-8.471, -4.173, -8.603], [-10.455, -4.172, -7.152], [-6.263, -4.171, -7.353], [-10.434, -8.403, -7.32], [-2.085, 0.06, -7.321], [-10.438, -6.32, -5.9], [-6.265, -6.228, -5.929], [-6.265, -2.114, -5.929], [-2.087, -2.022, -5.9], [-8.351, -6.264, -4.326], [-4.176, -6.264, -4.326], [-4.176, -2.088, -4.326], [-8.351, -2.088, -4.326], [-8.351, -4.176, -2.748], [-4.176, -4.176, -2.748], [-4.176, 0.0, -2.748], [0.0, 0.0, -2.748], [-10.439, -4.176, -1.374], [-6.264, -4.176, -1.374], [-10.439, -8.351, -1.374], [-2.088, 0.0, -1.374], [-10.439, -6.264, 0.0], [-6.264, -6.264, 0.0], [-6.264, -2.088, 0.0], [-2.088, -2.088, 0.0], [-8.351, -6.264, 1.579], [-4.176, -6.264, 1.579], [-4.176, -2.088, 1.579], [-8.351, -2.088, 1.579], [-8.351, -4.176, 3.158], [-4.176, -4.176, 3.158], [-4.176, 0.0, 3.158], [0.0, 0.0, 3.158], [-10.439, -4.176, 4.531], [-6.264, -4.176, 4.531], [-10.439, -8.351, 4.531], [-2.088, 0.0, 4.531], [-10.444, -6.263, 5.911], [-6.264, -6.263, 5.984], [-6.261, -2.079, 5.873], [-2.086, -2.096, 5.873], [-8.349, -2.097, 7.428], [-4.172, -2.091, 7.428], [-8.412, -6.269, 7.564], [-4.12, -6.267, 7.573], [-8.35, -4.12, 9.091], [-4.178, -4.109, 9.095], [-4.176, -0.068, 9.091], [-8.352, -0.077, 9.093], [-2.086, -3.558, 10.378], [-6.264, -0.628, 10.377], [-6.265, -4.365, 10.449], [-6.264, -8.173, 10.445], [-6.268, -6.27, 12.023], [-2.121, -1.622, 12.041], [-6.31, -2.561, 12.041], [-10.37, -7.448, 12.157], [-10.361, -5.084, 12.16], [-4.153, -6.278, 13.646], [-8.355, -1.264, 13.669], [-4.182, -2.941, 13.674], [-8.369, -4.623, 13.732], [-8.373, -7.933, 13.734], [-2.51, -1.284, 14.616], [-6.684, -2.919, 14.617], [-6.681, -6.278, 14.618], [-10.868, -7.948, 14.689], [-2.517, -4.604, 14.691], [-4.902, -7.952, 15.53], [-9.071, -2.93, 15.535], [-4.901, -4.601, 15.531], [-4.896, -1.269, 15.536], [-9.067, -6.275, 15.571], [-7.268, -4.602, 16.524], [-7.269, -7.945, 16.524], [-7.274, -1.272, 16.533], [-3.099, -2.923, 16.534], [-11.455, -6.274, 16.542], [-5.497, -2.932, 17.548], [-9.664, -4.602, 17.562], [-5.498, -6.274, 17.548], [-9.665, -7.947, 17.56], [-1.322, -1.266, 17.546], [-7.896, -2.934, 18.506], [-3.72, -4.603, 18.505], [-7.896, -6.274, 18.506], [-12.071, -7.945, 18.505], [-3.72, -1.262, 18.506], [-1.912, -2.932, 19.482], [-6.087, -4.602, 19.48], [-10.264, -6.273, 19.482], [-6.087, -7.943, 19.481], [-6.088, -1.262, 19.482], [-4.314, -2.932, 20.468], [-8.487, -4.603, 20.477], [-4.315, -6.272, 20.469], [-8.489, -7.942, 20.471], [-8.49, -1.265, 20.468], [-6.712, -2.933, 21.457], [-2.534, -4.602, 21.452], [-6.712, -6.271, 21.458], [-10.887, -7.944, 21.456], [-2.536, -1.26, 21.456], [-9.078, -2.936, 22.436], [-4.902, -4.6, 22.422], [-9.078, -6.266, 22.436], [-4.902, -7.944, 22.427], [-4.902, -1.257, 22.426], [-3.127, -2.937, 23.386], [-7.307, -4.601, 23.411], [-11.479, -6.266, 23.386], [-7.309, -7.936, 23.386], [-7.309, -1.267, 23.386]]}, "structure_relaxed_in_r2scan": {"lattice_angstrom": [[-8.351, 0.0, 0.0], [-4.176, -8.351, 0.0], [-0.725, -0.428, 41.544]], "species": ["Si", "Si", "Si", "Si", "Si", "Si", "Si", "Si", "Si", "Si", "W", "W", "W", "W", "W", "Si", "Si", "Si", "Si", "Si", "As", "As", "As", "Ga", "Ga", "Ga", "Ga", "Sb", "Sb", "Sb", "Sb", "Ga", "Ga", "Ga", "Ga", "As", "As", "As", "As", "Ga", "Ga", "Ga", "Ga", "Sb", "Sb", "Sb", "Sb", "Ga", "Ga", "Ga", "Ga", "As", "As", "As", "As", "Ga", "Ga", "Ga", "Ga", "Sb", "Sb", "Sb", "Sb", "Ga", "Ga", "Ga", "Ga", "As", "As", "As", "As", "Ga", "Ga", "Ga", "Ga", "Sb", "Sb", "Sb", "Sb", "Ga", "Ga", "Ga", "Ga", "As", "As", "As", "As", "Ga", "Ga", "Ga", "Ga", "Ga", "Si", "Si", "Si", "Si", "Si", "W", "W", "W", "W", "W", "Si", "Si", "Si", "Si", "Si", "Si", "Si", "Si", "Si", "Si", "W", "W", "W", "W", "W", "Si", "Si", "Si", "Si", "Si", "Si", "Si", "Si", "Si", "Si", "W", "W", "W", "W", "W", "Si", "Si", "Si", "Si", "Si", "Si", "Si", "Si", "Si", "Si", "W", "W", "W", "W", "W"], "cartesian_positions_angstrom": [[-4.815, -2.506, -17.13], [-4.814, -5.84, -17.131], [-0.636, -0.849, -17.126], [-8.987, -7.497, -17.126], [-8.987, -4.172, -17.093], [-11.38, -7.551, -16.16], [-3.028, -0.798, -16.16], [-3.016, -4.175, -16.151], [-7.204, -2.519, -16.085], [-7.205, -5.83, -16.088], [-5.424, -7.526, -15.277], [-5.425, -0.819, -15.276], [-5.408, -4.174, -15.228], [-1.285, -2.496, -15.218], [-9.634, -5.85, -15.22], [-3.722, -5.852, -14.409], [-3.724, -2.495, -14.41], [-7.978, -0.806, -14.307], [-7.976, -7.539, -14.309], [-8.034, -4.174, -14.226], [-6.29, -0.465, -12.816], [-6.29, -7.877, -12.815], [-6.292, -4.17, -12.761], [-10.348, -6.397, -12.373], [-1.988, -1.946, -12.378], [-6.254, -2.279, -11.274], [-6.26, -6.063, -11.275], [-3.896, -2.132, -10.285], [-3.903, -6.212, -10.284], [-8.598, -6.219, -10.238], [-8.594, -2.128, -10.239], [-4.184, -0.02, -8.719], [-4.185, -8.327, -8.72], [-4.054, -4.171, -8.642], [-8.501, -4.174, -8.605], [-10.46, -4.173, -7.134], [-6.268, -4.173, -7.375], [-10.447, -8.416, -7.317], [-2.095, 0.069, -7.317], [-10.441, -6.331, -5.895], [-6.264, -6.219, -5.927], [-6.265, -2.129, -5.927], [-2.089, -2.016, -5.894], [-8.351, -6.264, -4.326], [-4.176, -6.264, -4.326], [-4.176, -2.088, -4.326], [-8.351, -2.088, -4.326], [-8.351, -4.176, -2.748], [-4.176, -4.176, -2.748], [-4.176, 0.0, -2.748], [0.0, 0.0, -2.748], [-10.439, -4.176, -1.374], [-6.264, -4.176, -1.374], [-10.439, -8.351, -1.374], [-2.088, 0.0, -1.374], [-10.439, -6.264, 0.0], [-6.264, -6.264, 0.0], [-6.264, -2.088, 0.0], [-2.088, -2.088, 0.0], [-8.351, -6.264, 1.579], [-4.176, -6.264, 1.579], [-4.176, -2.088, 1.579], [-8.351, -2.088, 1.579], [-8.351, -4.176, 3.158], [-4.176, -4.176, 3.158], [-4.176, 0.0, 3.158], [0.0, 0.0, 3.158], [-10.439, -4.176, 4.531], [-6.264, -4.176, 4.531], [-10.439, -8.351, 4.531], [-2.088, 0.0, 4.531], [-10.451, -6.263, 5.9], [-6.267, -6.263, 5.984], [-6.27, -2.076, 5.875], [-2.091, -2.101, 5.874], [-8.359, -2.096, 7.427], [-4.183, -2.084, 7.423], [-8.422, -6.267, 7.545], [-4.126, -6.259, 7.562], [-8.37, -4.13, 9.076], [-4.203, -4.103, 9.08], [-4.188, -0.055, 9.075], [-8.377, -0.067, 9.072], [-2.109, -3.554, 10.363], [-6.288, -0.629, 10.353], [-6.288, -4.351, 10.447], [-6.282, -8.178, 10.441], [-6.186, -6.269, 11.988], [-2.052, -1.654, 12.003], [-6.297, -2.518, 12.007], [-10.402, -7.433, 12.115], [-10.399, -5.11, 12.12], [-4.04, -6.27, 13.554], [-8.336, -1.304, 13.678], [-4.168, -2.889, 13.722], [-8.385, -4.619, 13.822], [-8.386, -7.937, 13.824], [-2.471, -1.284, 14.658], [-6.638, -2.915, 14.658], [-6.648, -6.273, 14.61], [-10.81, -7.959, 14.72], [-2.46, -4.586, 14.722], [-4.873, -7.934, 15.528], [-9.042, -2.904, 15.563], [-4.874, -4.62, 15.535], [-4.869, -1.282, 15.575], [-9.048, -6.272, 15.602], [-7.253, -4.605, 16.541], [-7.253, -7.944, 16.541], [-7.264, -1.27, 16.552], [-3.089, -2.932, 16.557], [-11.444, -6.276, 16.55], [-5.487, -2.935, 17.566], [-9.658, -4.609, 17.581], [-5.488, -6.273, 17.55], [-9.66, -7.942, 17.58], [-1.311, -1.263, 17.563], [-7.892, -2.933, 18.52], [-3.718, -4.604, 18.52], [-7.887, -6.272, 18.523], [-12.069, -7.943, 18.519], [-3.717, -1.263, 18.522], [-1.912, -2.936, 19.497], [-6.086, -4.606, 19.494], [-10.264, -6.275, 19.498], [-6.086, -7.944, 19.492], [-6.088, -1.267, 19.497], [-4.311, -2.934, 20.482], [-8.482, -4.604, 20.49], [-4.313, -6.274, 20.478], [-8.484, -7.942, 20.483], [-8.488, -1.266, 20.481], [-6.709, -2.935, 21.477], [-2.531, -4.603, 21.479], [-6.708, -6.267, 21.477], [-10.884, -7.944, 21.476], [-2.533, -1.26, 21.476], [-9.077, -2.939, 22.452], [-4.901, -4.603, 22.444], [-9.077, -6.27, 22.451], [-4.902, -7.945, 22.444], [-4.902, -1.261, 22.445], [-3.131, -2.935, 23.401], [-7.31, -4.602, 23.418], [-11.482, -6.269, 23.4], [-7.31, -7.938, 23.393], [-7.31, -1.267, 23.394]]}}, {"contact_face": "(101)", "contact_strains_percent": [-1.0, -2.5], "area_angstrom2": 104.6, "formula": "As24Ga56Sb24Si80W40", "electron_barrier_eV": -0.07, "hole_barrier_eV": 0.49, "interface_energy_J_per_m2": 1.91, "rough_electron_barriers_at_the_semiconductors_upper_and_lower_faces_from_the_field_in_its_middle_eV": [0.1, -0.25], "k_mesh": [4, 2, 1], "largest_force_eV_per_angstrom": 0.076, "relaxation_settled": true, "thickest_mixed_layer_angstrom": 0.0, "contact_atoms": 120, "contact_atoms_over_3.6_angstrom_from_the_semiconductors": 84, "structure_from_the_learned_potential": {"lattice_angstrom": [[8.351, 0.0, 0.0], [0.0, 12.527, 0.0], [0.027, 3.126, 40.96]], "species": ["Si", "Si", "Si", "Si", "Si", "Si", "Si", "Si", "Si", "Si", "Si", "Si", "Si", "Si", "Si", "Si", "W", "W", "W", "W", "W", "W", "W", "W", "Si", "Si", "Si", "Si", "Si", "Si", "Si", "Si", "Ga", "Ga", "Ga", "Ga", "Ga", "Ga", "Sb", "Sb", "Sb", "Sb", "Sb", "Sb", "Ga", "Ga", "Ga", "Ga", "Ga", "Ga", "As", "As", "As", "As", "As", "As", "Ga", "Ga", "Ga", "Ga", "Ga", "Ga", "Sb", "Sb", "Sb", "Sb", "Sb", "Sb", "Ga", "Ga", "Ga", "Ga", "Ga", "Ga", "As", "As", "As", "As", "As", "As", "Ga", "Ga", "Ga", "Ga", "Ga", "Ga", "Sb", "Sb", "Sb", "Sb", "Sb", "Sb", "Ga", "Ga", "Ga", "Ga", "Ga", "Ga", "As", "As", "As", "As", "As", "As", "Ga", "Ga", "Ga", "Ga", "Ga", "Ga", "Sb", "Sb", "Sb", "Sb", "Sb", "Sb", "Ga", "Ga", "Ga", "Ga", "Ga", "Ga", "As", "As", "As", "As", "As", "As", "Ga", "Ga", "Ga", "Ga", "Ga", "Ga", "Ga", "Ga", "Si", "Si", "Si", "Si", "Si", "Si", "Si", "Si", "W", "W", "W", "W", "W", "W", "W", "W", "Si", "Si", "Si", "Si", "Si", "Si", "Si", "Si", "Si", "Si", "Si", "Si", "Si", "Si", "Si", "Si", "W", "W", "W", "W", "W", "W", "W", "W", "Si", "Si", "Si", "Si", "Si", "Si", "Si", "Si", "Si", "Si", "Si", "Si", "Si", "Si", "Si", "Si", "W", "W", "W", "W", "W", "W", "W", "W", "Si", "Si", "Si", "Si", "Si", "Si", "Si", "Si", "Si", "Si", "Si", "Si", "Si", "Si", "Si", "Si", "W", "W", "W", "W", "W", "W", "W", "W"], "cartesian_positions_angstrom": [[1.235, 0.266, -16.298], [5.41, 8.093, -16.297], [5.411, 4.96, -16.28], [1.236, 3.399, -16.28], [1.239, 9.654, -16.268], [5.415, 11.232, -16.269], [5.42, 1.829, -16.246], [1.244, 6.529, -16.244], [3.623, 9.646, -15.304], [7.799, 11.244, -15.303], [3.61, 0.261, -15.315], [7.785, 8.1, -15.313], [7.787, 4.952, -15.302], [3.611, 3.409, -15.301], [7.803, 1.82, -15.269], [3.627, 6.541, -15.267], [1.829, 11.212, -14.375], [6.004, 9.674, -14.374], [6.007, 6.527, -14.355], [1.832, 1.83, -14.355], [6.015, 3.384, -14.317], [1.839, 4.974, -14.313], [1.854, 8.105, -14.216], [6.029, 0.254, -14.217], [4.208, 1.825, -13.45], [0.031, 6.535, -13.45], [4.192, 11.239, -13.443], [8.369, 9.652, -13.444], [4.265, 4.928, -13.408], [0.086, 3.431, -13.407], [0.14, 0.228, -13.389], [4.316, 8.133, -13.389], [6.406, 1.944, -12.02], [2.249, 9.93, -12.027], [2.221, 6.398, -12.015], [6.415, 10.938, -12.021], [2.023, 2.083, -11.813], [6.198, 6.292, -11.81], [0.144, 10.463, -10.352], [4.312, 10.424, -10.344], [4.236, 2.092, -10.312], [0.055, 6.276, -10.307], [8.327, 2.08, -10.166], [4.149, 6.284, -10.168], [8.314, 8.388, -8.728], [4.139, 12.506, -8.731], [8.326, 4.218, -8.652], [4.153, 4.146, -8.653], [0.038, 12.483, -8.636], [4.21, 8.406, -8.631], [6.25, -0.021, -7.325], [6.246, 4.181, -7.278], [6.284, 8.362, -7.272], [2.109, 12.526, -7.273], [2.071, 4.178, -7.28], [2.073, 8.38, -7.322], [6.264, 10.453, -5.904], [6.265, 2.07, -5.919], [6.262, 6.269, -5.9], [2.088, 10.437, -5.904], [2.086, 2.092, -5.9], [2.089, 6.29, -5.918], [0.0, 10.439, -4.326], [8.351, 2.088, -4.326], [0.0, 6.264, -4.326], [4.176, 10.439, -4.326], [4.176, 2.088, -4.326], [4.176, 6.264, -4.326], [0.0, 0.0, -2.748], [8.351, 4.176, -2.748], [8.351, 8.351, -2.748], [4.176, 12.527, -2.748], [4.176, 4.176, -2.748], [4.176, 8.351, -2.748], [6.264, 0.0, -1.374], [6.264, 4.176, -1.374], [6.264, 8.351, -1.374], [2.088, 12.527, -1.374], [2.088, 4.176, -1.374], [2.088, 8.351, -1.374], [6.264, 10.439, 0.0], [6.264, 2.088, 0.0], [6.264, 6.264, 0.0], [2.088, 10.439, 0.0], [2.088, 2.088, 0.0], [2.088, 6.264, 0.0], [0.0, 10.439, 1.579], [8.351, 2.088, 1.579], [0.0, 6.264, 1.579], [4.176, 10.439, 1.579], [4.176, 2.088, 1.579], [4.176, 6.264, 1.579], [0.0, 0.0, 3.158], [8.351, 4.176, 3.158], [8.351, 8.351, 3.158], [4.176, 12.527, 3.158], [4.176, 4.176, 3.158], [4.176, 8.351, 3.158], [6.264, 0.0, 4.531], [6.264, 4.176, 4.531], [6.264, 8.351, 4.531], [2.088, 12.527, 4.531], [2.088, 4.176, 4.531], [2.088, 8.351, 4.531], [6.262, 10.43, 5.868], [6.259, 2.082, 5.963], [6.264, 6.269, 5.893], [2.087, 10.449, 5.868], [2.089, 2.084, 5.893], [2.083, 6.271, 5.963], [-0.001, 10.442, 7.418], [4.174, 10.425, 7.418], [0.05, 2.064, 7.532], [4.225, 6.279, 7.533], [4.122, 2.058, 7.541], [8.297, 6.286, 7.542], [4.177, 4.174, 9.1], [-0.002, 4.168, 9.1], [0.015, 8.43, 9.085], [4.19, 12.438, 9.083], [8.34, 12.458, 9.085], [4.161, 8.41, 9.086], [2.086, 11.874, 10.329], [6.26, 8.993, 10.329], [2.088, 4.554, 10.407], [6.264, 3.784, 10.41], [6.266, 0.099, 10.46], [2.089, 8.238, 10.463], [6.241, 1.926, 12.091], [2.065, 6.409, 12.092], [6.255, 10.859, 12.094], [2.077, 10.007, 12.094], [6.197, 5.266, 12.232], [2.023, 3.079, 12.237], [2.024, 0.713, 12.228], [6.201, 7.632, 12.234], [4.166, 1.852, 13.689], [0.015, 9.657, 13.689], [-0.01, 6.495, 13.69], [4.191, 11.219, 13.691], [4.192, 4.939, 13.756], [0.017, 3.409, 13.758], [0.035, 0.28, 13.757], [4.21, 8.066, 13.759], [2.491, 9.665, 14.709], [6.666, 11.212, 14.71], [6.66, 1.83, 14.724], [2.484, 6.518, 14.726], [2.498, 0.266, 14.786], [6.674, 8.084, 14.787], [6.665, 4.95, 14.811], [2.49, 3.4, 14.812], [0.694, 8.092, 15.639], [4.87, 0.258, 15.639], [0.688, 11.215, 15.64], [4.864, 9.662, 15.64], [4.862, 3.386, 15.68], [0.686, 4.964, 15.68], [0.68, 1.827, 15.677], [4.856, 6.522, 15.678], [3.066, 8.094, 16.659], [7.242, 0.259, 16.659], [3.07, 11.213, 16.665], [7.245, 9.667, 16.666], [7.244, 3.382, 16.688], [3.068, 4.971, 16.69], [7.247, 6.531, 16.694], [3.071, 1.822, 16.694], [5.449, 8.095, 17.706], [1.279, 9.657, 17.693], [5.454, 11.221, 17.694], [1.273, 0.256, 17.706], [5.457, 1.822, 17.705], [1.275, 3.391, 17.722], [5.451, 4.96, 17.721], [1.282, 6.53, 17.706], [7.842, 8.095, 18.676], [3.667, 9.656, 18.672], [7.842, 11.22, 18.672], [3.666, 0.255, 18.676], [7.843, 1.821, 18.679], [3.667, 3.39, 18.683], [7.843, 4.96, 18.683], [3.668, 6.529, 18.679], [1.865, 8.094, 19.671], [6.04, 9.658, 19.669], [1.863, 11.219, 19.668], [6.04, 0.258, 19.671], [1.865, 1.823, 19.674], [6.041, 3.391, 19.675], [1.866, 4.962, 19.676], [6.041, 6.528, 19.674], [4.253, 8.092, 20.683], [0.078, 9.656, 20.679], [4.252, 11.22, 20.683], [0.077, 0.257, 20.68], [4.254, 1.824, 20.68], [0.076, 3.392, 20.688], [4.254, 4.959, 20.685], [0.078, 6.526, 20.682], [6.644, 8.087, 21.678], [2.467, 9.655, 21.678], [6.643, 11.22, 21.675], [2.466, 0.255, 21.676], [6.643, 1.826, 21.677], [2.468, 3.39, 21.676], [6.643, 4.958, 21.679], [2.469, 6.527, 21.678], [0.666, 8.092, 22.674], [4.84, 9.654, 22.672], [0.664, 11.22, 22.673], [4.84, 0.261, 22.669], [0.665, 1.823, 22.669], [4.84, 3.393, 22.673], [0.665, 4.961, 22.672], [4.842, 6.524, 22.674], [3.052, 8.092, 23.662], [7.236, 9.655, 23.655], [3.042, 11.218, 23.676], [7.233, 0.259, 23.648], [3.057, 1.824, 23.647], [7.218, 3.394, 23.677], [3.06, 4.958, 23.655], [7.229, 6.522, 23.66]]}, "structure_relaxed_in_r2scan": {"lattice_angstrom": [[8.351, 0.0, 0.0], [0.0, 12.527, 0.0], [0.099, 3.13, 41.033]], "species": ["Si", "Si", "Si", "Si", "Si", "Si", "Si", "Si", "Si", "Si", "Si", "Si", "Si", "Si", "Si", "Si", "W", "W", "W", "W", "W", "W", "W", "W", "Si", "Si", "Si", "Si", "Si", "Si", "Si", "Si", "Ga", "Ga", "Ga", "Ga", "Ga", "Ga", "Sb", "Sb", "Sb", "Sb", "Sb", "Sb", "Ga", "Ga", "Ga", "Ga", "Ga", "Ga", "As", "As", "As", "As", "As", "As", "Ga", "Ga", "Ga", "Ga", "Ga", "Ga", "Sb", "Sb", "Sb", "Sb", "Sb", "Sb", "Ga", "Ga", "Ga", "Ga", "Ga", "Ga", "As", "As", "As", "As", "As", "As", "Ga", "Ga", "Ga", "Ga", "Ga", "Ga", "Sb", "Sb", "Sb", "Sb", "Sb", "Sb", "Ga", "Ga", "Ga", "Ga", "Ga", "Ga", "As", "As", "As", "As", "As", "As", "Ga", "Ga", "Ga", "Ga", "Ga", "Ga", "Sb", "Sb", "Sb", "Sb", "Sb", "Sb", "Ga", "Ga", "Ga", "Ga", "Ga", "Ga", "As", "As", "As", "As", "As", "As", "Ga", "Ga", "Ga", "Ga", "Ga", "Ga", "Ga", "Ga", "Si", "Si", "Si", "Si", "Si", "Si", "Si", "Si", "W", "W", "W", "W", "W", "W", "W", "W", "Si", "Si", "Si", "Si", "Si", "Si", "Si", "Si", "Si", "Si", "Si", "Si", "Si", "Si", "Si", "Si", "W", "W", "W", "W", "W", "W", "W", "W", "Si", "Si", "Si", "Si", "Si", "Si", "Si", "Si", "Si", "Si", "Si", "Si", "Si", "Si", "Si", "Si", "W", "W", "W", "W", "W", "W", "W", "W", "Si", "Si", "Si", "Si", "Si", "Si", "Si", "Si", "Si", "Si", "Si", "Si", "Si", "Si", "Si", "Si", "W", "W", "W", "W", "W", "W", "W", "W"], "cartesian_positions_angstrom": [[1.138, 0.262, -16.339], [5.313, 8.094, -16.339], [5.312, 4.964, -16.331], [1.136, 3.393, -16.331], [1.151, 9.662, -16.328], [5.327, 11.222, -16.328], [5.326, 1.832, -16.306], [1.15, 6.526, -16.306], [3.52, 9.644, -15.364], [7.696, 11.24, -15.363], [3.511, 0.252, -15.339], [7.686, 8.105, -15.338], [7.682, 4.949, -15.362], [3.506, 3.408, -15.361], [7.695, 1.813, -15.328], [3.52, 6.544, -15.328], [1.738, 11.201, -14.434], [5.914, 9.682, -14.434], [5.916, 6.526, -14.366], [1.74, 1.831, -14.365], [5.911, 3.38, -14.393], [1.735, 4.977, -14.393], [1.768, 8.11, -14.168], [5.944, 0.247, -14.167], [4.134, 1.842, -13.513], [-0.042, 6.515, -13.513], [4.115, 11.216, -13.495], [8.291, 9.667, -13.495], [4.163, 4.925, -13.484], [-0.013, 3.432, -13.484], [0.048, 0.217, -13.446], [4.224, 8.139, -13.446], [6.413, 1.978, -12.062], [2.257, 9.996, -12.033], [2.237, 6.378, -12.062], [6.433, 10.887, -12.033], [2.069, 2.029, -11.801], [6.244, 6.325, -11.802], [0.168, 10.481, -10.32], [4.344, 10.4, -10.32], [4.298, 2.088, -10.283], [0.122, 6.266, -10.283], [8.343, 2.073, -10.193], [4.167, 6.281, -10.193], [8.359, 8.39, -8.715], [4.184, 12.491, -8.715], [8.346, 4.202, -8.648], [4.17, 4.152, -8.648], [0.07, 12.494, -8.62], [4.246, 8.387, -8.62], [6.279, -0.028, -7.312], [6.261, 4.183, -7.277], [6.318, 8.347, -7.267], [2.142, 12.533, -7.267], [2.085, 4.171, -7.277], [2.103, 8.381, -7.312], [6.27, 10.442, -5.902], [6.267, 2.066, -5.918], [6.268, 6.263, -5.896], [2.094, 10.438, -5.902], [2.092, 2.09, -5.896], [2.092, 6.287, -5.918], [0.0, 10.439, -4.326], [8.351, 2.088, -4.326], [0.0, 6.264, -4.326], [4.176, 10.439, -4.326], [4.176, 2.088, -4.326], [4.176, 6.264, -4.326], [0.0, 0.0, -2.748], [8.351, 4.176, -2.748], [8.351, 8.351, -2.748], [4.176, 12.527, -2.748], [4.176, 4.176, -2.748], [4.176, 8.351, -2.748], [6.264, 0.0, -1.374], [6.264, 4.176, -1.374], [6.264, 8.351, -1.374], [2.088, 12.527, -1.374], [2.088, 4.176, -1.374], [2.088, 8.351, -1.374], [6.264, 10.439, 0.0], [6.264, 2.088, 0.0], [6.264, 6.264, 0.0], [2.088, 10.439, 0.0], [2.088, 2.088, 0.0], [2.088, 6.264, 0.0], [0.0, 10.439, 1.579], [8.351, 2.088, 1.579], [0.0, 6.264, 1.579], [4.176, 10.439, 1.579], [4.176, 2.088, 1.579], [4.176, 6.264, 1.579], [0.0, 0.0, 3.158], [8.351, 4.176, 3.158], [8.351, 8.351, 3.158], [4.176, 12.527, 3.158], [4.176, 4.176, 3.158], [4.176, 8.351, 3.158], [6.264, 0.0, 4.531], [6.264, 4.176, 4.531], [6.264, 8.351, 4.531], [2.088, 12.527, 4.531], [2.088, 4.176, 4.531], [2.088, 8.351, 4.531], [6.275, 10.427, 5.874], [6.273, 2.083, 5.972], [6.273, 6.271, 5.891], [2.099, 10.451, 5.874], [2.098, 2.08, 5.891], [2.098, 6.268, 5.972], [0.015, 10.446, 7.417], [4.191, 10.432, 7.417], [0.069, 2.075, 7.526], [4.244, 6.276, 7.526], [4.134, 2.057, 7.53], [8.309, 6.293, 7.53], [4.207, 4.166, 9.089], [0.031, 4.185, 9.088], [0.043, 8.429, 9.083], [4.22, 12.448, 9.084], [8.383, 12.468, 9.079], [4.206, 8.41, 9.079], [2.126, 11.86, 10.326], [6.302, 9.017, 10.325], [2.121, 4.592, 10.392], [6.297, 3.758, 10.393], [6.304, 0.092, 10.453], [2.127, 8.258, 10.452], [6.23, 1.914, 12.063], [2.053, 6.436, 12.063], [6.255, 10.845, 12.065], [2.071, 10.03, 12.065], [6.111, 5.275, 12.169], [1.933, 3.075, 12.169], [2.012, 0.766, 12.179], [6.186, 7.585, 12.178], [4.045, 1.848, 13.631], [-0.006, 9.676, 13.731], [-0.131, 6.504, 13.629], [4.171, 11.204, 13.735], [4.186, 4.913, 13.81], [0.01, 3.439, 13.81], [0.046, 0.274, 13.824], [4.221, 8.078, 13.823], [2.461, 9.666, 14.736], [6.636, 11.214, 14.736], [6.633, 1.831, 14.703], [2.457, 6.521, 14.702], [2.455, 0.253, 14.813], [6.631, 8.099, 14.812], [6.624, 4.938, 14.835], [2.449, 3.414, 14.836], [0.678, 8.079, 15.633], [4.854, 0.274, 15.634], [0.672, 11.206, 15.66], [4.848, 9.672, 15.661], [4.841, 3.374, 15.68], [0.665, 4.978, 15.679], [0.667, 1.838, 15.684], [4.842, 6.515, 15.684], [3.06, 8.089, 16.671], [7.236, 0.263, 16.671], [3.065, 11.215, 16.686], [7.241, 9.664, 16.685], [7.236, 3.384, 16.698], [3.06, 4.969, 16.698], [7.242, 6.53, 16.7], [3.066, 1.823, 16.701], [5.444, 8.092, 17.72], [1.274, 9.657, 17.707], [5.449, 11.223, 17.707], [1.269, 0.26, 17.72], [5.453, 1.822, 17.71], [1.267, 3.388, 17.733], [5.443, 4.964, 17.732], [1.276, 6.531, 17.709], [7.83, 8.094, 18.695], [3.655, 9.656, 18.693], [7.831, 11.223, 18.692], [3.656, 0.258, 18.695], [7.83, 1.823, 18.7], [3.655, 3.393, 18.699], [7.83, 4.96, 18.701], [3.654, 6.53, 18.701], [1.853, 8.093, 19.688], [6.028, 9.657, 19.688], [1.852, 11.221, 19.686], [6.03, 0.258, 19.688], [1.854, 1.824, 19.693], [6.028, 3.394, 19.691], [1.852, 4.961, 19.692], [6.028, 6.529, 19.694], [4.236, 8.093, 20.702], [0.061, 9.658, 20.699], [4.238, 11.222, 20.704], [0.064, 0.259, 20.699], [4.242, 1.826, 20.695], [0.061, 3.392, 20.711], [4.236, 4.96, 20.706], [0.063, 6.527, 20.698], [6.623, 8.092, 21.702], [2.445, 9.655, 21.699], [6.625, 11.223, 21.696], [2.449, 0.262, 21.697], [6.625, 1.825, 21.699], [2.45, 3.393, 21.697], [6.621, 4.962, 21.7], [2.447, 6.527, 21.704], [0.638, 8.093, 22.693], [4.817, 9.654, 22.691], [0.643, 11.222, 22.688], [4.82, 0.264, 22.69], [0.644, 1.824, 22.691], [4.819, 3.394, 22.689], [0.641, 4.962, 22.691], [4.814, 6.524, 22.694], [3.024, 8.097, 23.688], [7.208, 9.666, 23.699], [3.021, 11.219, 23.7], [7.216, 0.254, 23.686], [3.041, 1.834, 23.686], [7.197, 3.396, 23.702], [3.032, 4.951, 23.701], [7.201, 6.521, 23.687]]}}], "notes_on_the_results": {"notes": ["at electron barriers under 0.19 eV the Fermi level is inside r²SCAN's own conduction band, whose electrons may hold the barrier up", "the search could add or remove atoms at the chemical potentials given, as if from a reservoir, and the interface energy includes what that gained; had the two crystals been their only source, with pure elements left over or the alloy's proportions shifted, the same cells would give 1.82 J/m², or less if those elements reacted in turn", "along (001) this ordered alloy is a stack of pure planes, and the search tried only three of each face's four endings, so which parent compound's layer meets the contact, and a surplus of up to a plane, may come from that limit or from only a slight preference"]}, "run_times": ["structure search with the learned potential PET-MAD, 5 runs (147 to 224 atoms): 563 to 953 s each on 16 vCPUs (AMD EPYC, Intel Xeon).", "r²SCAN relaxation in our DFT code (147 atoms): 269 s on 16 vCPUs (Intel Xeon).", "r²SCAN single point in our DFT code (147 atoms): 1,157 s on 16 vCPUs (AMD EPYC).", "r²SCAN relaxation in our DFT code (224 atoms): 341 s on 60 vCPUs (Intel Xeon).", "r²SCAN single point in our DFT code (224 atoms): 557 s on 60 vCPUs (AMD EPYC)."]}